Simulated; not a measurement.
{"formula": "Tl2MnCl2F2", "space_group": "I4/mmm", "property": "magnetocrystalline anisotropy and orbital moments", "method": {"name": "r²SCAN with spin–orbit coupling, in the projected form, by second variation", "program": "dft", "known_error": "On insulators with first-row d³ or high-spin d⁵ ions in our tests, it missed the measured anisotropy by up to 0.35 meV per magnetic atom. On eight of those in the DFT code, second variation missed by up to 0.13 meV, which was half of that crystal's measured value, and gave the wrong sign for one with a tiny anisotropy. r²SCAN has no unique form for spins that can tilt. On 60 random magnets with small cells, in the DFT code but with older PAW data and coarser k-meshes, the spin–orbit part in its multicollinear form, which we trust less, differed from the projected form's by a median of 21%, and had the other sign for 6. In the projected form, second variation came within 10% of self-consistent runs for 56 of the 58 of those that had both."}, "notes": ["In the calculated order, spins are opposed in all of the Mn–Mn pairs at 4.37 Å and in none at 6.18 Å. The real crystal's pattern can be another.", "Spin–orbit coupling is added to the collinear state by second variation. In r²SCAN the spin moments within atomic spheres are Mn ±4.27 μB. This calculation leaves out the U, so its moments and gap differ from the ground state's. Without spin–orbit coupling, and on a rough k-mesh, the gap is about 3.5 eV.", "The anisotropy is for 0 K, and includes the dipolar energy. We haven't tested the orbital moments against measurements.", "The remaining notes are on the crystal's structure and ground state.", "In our tests on five chlorides and bromides, the gap in r²SCAN with a U was up to 1.5 eV too narrow. We have tested no fluoride, whose gap may be several eV too narrow.", "With spin–orbit coupling a gap in r²SCAN+U+rVV10 is usually too narrow, so it needn't be nearer the real one than the gap without.", "r²SCAN+U+rVV10 can choose the wrong magnetic order, or give one to a crystal that really has none."], "caution": "Some of these results are doubtful; see the notes after them.", "values": {"anisotropy_constant_MJ_per_m3": 0.0064, "anisotropy_energy_meV_per_magnetic_atom": 0.0059, "easy_axis": "c", "hard_axis": "[110]", "direction_is_clear_of_the_known_error": false, "orbital_moments_μB": {"spins along c": {"Mn": 0.002}, "spins along [1 −1 0]": {"Mn": 0.003}}}, "structure": {"cell": {"a": 4.37, "c": 15.586}, "sites": [["Tl", "4e", 0, 0, 0.3699], ["Mn", "2a", 0, 0, 0], ["Cl", "4e", 0, 0, 0.1625], ["F", "4c", 0, 0.5, 0]], "relaxed_in": "r²SCAN+U+rVV10 (U = 1.7 eV on Mn)", "starting_structure": "a calculated one from the Alexandria database"}, "ground_state": {"method": "r²SCAN+U+rVV10", "program": "dft", "energy_above_hull_meV_per_atom": 28, "magnetic_order": "antiferromagnetic"}, "notes_on_the_results": {"notes": ["The easiest direction comes out as c. Spins along [1 −1 0] cost 0.0059 meV per magnetic atom more, and along [110], the hardest, 0.0071. The barrier between the first two is K = 0.0064 MJ/m³. K is less than semilocal functionals usually miss by in an insulator, so which direction is easier isn't settled. The order has less symmetry than the crystal, and this is for the domain whose spins are reversed by the shortest step along [1 −1 1] and kept by that along [111].", "In meV per magnetic atom, the energy along [1 −1 0] less that along c is made of −0.0165 from spin–orbit coupling in second variation and +0.0224 from the dipolar fields between the atoms (without a sample's shape). Half the change in each element's spin–orbit energy is Tl +0.0237, Mn −0.0182, Cl −0.0364, F +0.0142. That splits what two elements cause together equally between them, and would add up to the first part if second order were exact.", "Orbital moments are means over a site's atoms, projected on orthogonalised (Löwdin) atomic orbitals, in second variation, and positive where parallel to the atom's spin.", "The elements' parts nearly cancel, so second variation may be far off a self-consistent result.", "The dipolar part is summed over the spin density of the run without spin–orbit coupling. It leaves out each atom's field on itself, taking an atom to be all the points that lie nearest to it. With touching spheres as the atoms, it would be +0.0337 meV per magnetic atom, in place of +0.0224.", "In its projected form, r²SCAN sees the spin density only along the direction that is being tested, so a tilt of the spins away from that direction has no exchange field.", "The finest k-mesh has 288 points, with a smearing of 0.05 eV. The directions are compared by their free energies at that smearing. The PAW data and the cutoff, of 627 eV, are the defaults of the DFT code."]}, "run_times": {"this_property": ["r²SCAN single point (14 atoms, 36 k-points, spin-polarised): 24 s on 4 vCPUs (Intel Xeon).", "NumPy and SciPy, dipolar sum over the spin density: 17 s on 4 vCPUs (Intel Xeon).", "r²SCAN single point with force-theorem magnetic anisotropy, continued from the converged state, 2 runs (14 atoms, 36 k-points, spin-polarised): 1.7 min and 4.4 min (288-point k-mesh for the non-self-consistent bands) on 4 vCPUs (Intel Xeon).", "Together these used 27 vCPU-minutes."]}}